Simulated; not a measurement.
{"material": "PtPb₄ on AlAs(001)", "family": "metallic compounds on III–V and II–VI semiconductors", "design": {"semiconductor": "AlAs", "face": "(001)", "contact": "PtPb4"}, "name": "PtPb₄ on AlAs(001)", "semiconductor": "AlAs", "semiconductor_face": "(001)", "contact": "PtPb4", "contact_structure": "relaxed from COD 1539051", "contact_space_group": "P4/nbm", "spin": "none, so any magnetic order is left out", "terminating_element": null, "segregated_element": null, "method": "Periodic cells of alternating semiconductor and contact, each with two interfaces and its own orientation of the contact, which takes the strain. The learned potential PET-MAD chose each cell's endings and arrangement. Our DFT code then relaxed all but the semiconductor's middle in r²SCAN (PAW, 480 eV). A barrier joins r²SCAN's Fermi level to the bulk's HSE06 band edges through the electrostatic potential in that middle, with spin–orbit coupling in the valence edge. It and the interface energy are means of the cell's two interfaces. The interface energy is against the bulk semiconductor and the strained contact, whose strain energy is the learned potential's, at the chemical potentials given, which are in the middle of any range that is left free, and against the pure element for any added atoms. That with no reservoir has each cell at the potentials that favour it least, of those that the two crystals allow. A relaxation has settled once its forces are under 0.12 eV/Å and the next step promises under 0.03 eV, or once they are under 0.35 eV/Å and two steps have gained under 0.03 eV.", "check_against_measurements": {"summary": "This method failed its comparison with measurements on such contacts. Against 47 published barriers of cleanly laid contacts on III–V crystals, nearly all pure metals and two on an antimony-covered face, it was 0.30 eV off (root mean square), and 0.19 eV too low on average. The difference between two contacts on one crystal was 0.22 eV off, which is worse than the 0.17 eV of predicting none, though the difference between two semiconductors under one metal did beat that. These compounds, the ordered alloys and interface energies are unchecked. So these values are this method's, and aren't known to be a real contact's.", "properties": {}}, "notes": ["with one cell, the barrier is that of the arrangement found, and another search could give a different one", "arsenic's chemical potential is against its layers as r²SCAN relaxed them, which lie much further apart than in grey arsenic", "every interface is clean and at 0 K; the search lets the outer 3 to 4 Å of each crystal mix, which for a reactive metal can take up most or all of the contact, as that may be only 11 Å thick", "the search is short and can miss the lowest arrangement, and the barriers have no image lowering or band bending", "the k-mesh is shifted to leave out the zone's centre, so states at a band's very edge aren't sampled; a negative barrier means that the Fermi level lies in the band, and its size is rough", "VASP supplied the band edges' small steps from the k-mesh to the true extrema, and the spin–orbit shift"], "caution": "Some of these results are doubtful; see the notes after them.", "electron_barrier_eV": 1.27, "hole_barrier_eV": 0.72, "hse06_band_gap_eV": 1.99, "interface_energy_J_per_m2": 0.77, "interface_energy_with_no_reservoir_J_per_m2": 1.15, "values_are": "means over the cells", "cells_without_a_result": 0, "barrier_standard_error_eV": 0.14, "barrier_standard_error_is": "from the 0.14 eV by which such a contact's cells usually scatter", "chemical_potentials_against_the_elements_eV": {"Al": -0.63, "As": -0.63, "Pt": -0.42, "Pb": -0.1}, "cells": [{"contact_face": "(100)", "contact_strains_percent": [4.5, -5.9], "area_angstrom2": 80.6, "formula": "Al40As44Pb32Pt11", "electron_barrier_eV": 1.27, "hole_barrier_eV": 0.72, "interface_energy_J_per_m2": 0.77, "rough_electron_barriers_at_the_semiconductors_upper_and_lower_faces_from_the_field_in_its_middle_eV": [1.37, 1.17], "k_mesh": [4, 4, 1], "largest_force_eV_per_angstrom": 0.069, "relaxation_settled": true, "thickest_mixed_layer_angstrom": 0.0, "contact_atoms": 43, "contact_atoms_over_3.6_angstrom_from_the_semiconductors": 28, "structure_from_the_learned_potential": {"lattice_angstrom": [[4.014, 8.028, 0.0], [-8.028, 4.014, 0.0], [1.59, -4.189, 38.483]], "species": ["Pb", "Pb", "Pb", "Pb", "Pb", "Pb", "Pb", "Pb", "Pt", "Pt", "As", "As", "As", "As", "As", "Al", "Al", "Al", "Al", "Al", "As", "As", "As", "As", "As", "Al", "Al", "Al", "Al", "Al", "As", "As", "As", "As", "As", "Al", "Al", "Al", "Al", "Al", "As", "As", "As", "As", "As", "Al", "Al", "Al", "Al", "Al", "As", "As", "As", "As", "As", "Al", "Al", "Al", "Al", "Al", "As", "As", "As", "As", "As", "Al", "Al", "Al", "Al", "Al", "As", "As", "As", "As", "As", "Al", "Al", "Al", "Al", "Al", "As", "As", "As", "As", "As", "Al", "Al", "Al", "Al", "Al", "As", "As", "As", "As", "Pt", "Pt", "Pt", "Pb", "Pb", "Pb", "Pb", "Pb", "Pb", "Pb", "Pb", "Pt", "Pt", "Pb", "Pb", "Pb", "Pb", "Pb", "Pb", "Pb", "Pb", "Pt", "Pt", "Pb", "Pb", "Pb", "Pb", "Pb", "Pb", "Pb", "Pb", "Pt", "Pt"], "cartesian_positions_angstrom": [[-0.817, 6.271, -14.869], [-2.565, 1.678, -14.776], [-4.826, 7.574, -14.67], [-6.866, 4.533, -14.706], [-1.972, 9.321, -14.004], [2.574, 6.738, -13.769], [-3.767, 4.321, -13.258], [-0.186, 3.638, -13.046], [0.212, 7.976, -12.892], [-5.896, 6.078, -12.568], [-3.987, 1.998, -11.458], [0.034, 6.016, -11.387], [0.007, 1.271, -11.366], [-4.009, 9.466, -11.294], [-4.006, 6.954, -11.191], [-1.959, 2.004, -10.034], [-1.949, 6.158, -9.962], [-1.957, 9.99, -9.968], [-6.093, 6.076, -9.95], [2.004, 5.934, -9.903], [-2.029, 4.053, -8.627], [2.03, 8.02, -8.566], [-5.977, 4.014, -8.584], [-1.958, 8.065, -8.443], [1.908, 3.99, -8.434], [-7.998, 4.016, -7.144], [-4.003, 4.004, -7.134], [-4.035, 8.02, -7.098], [0.061, 8.03, -7.072], [-0.088, 4.024, -7.072], [0.016, 10.047, -5.677], [-4.01, 6.003, -5.689], [-4.014, 10.043, -5.693], [-0.013, 1.995, -5.685], [-0.006, 6.025, -5.658], [2.007, 6.021, -4.257], [-2.007, 2.007, -4.257], [-2.007, 6.021, -4.257], [-2.007, 10.034, -4.257], [-6.021, 6.021, -4.257], [2.007, 8.028, -2.838], [-2.007, 4.014, -2.838], [-2.007, 8.028, -2.838], [-6.021, 4.014, -2.838], [2.007, 4.014, -2.838], [-4.014, 8.028, -1.419], [4.014, 8.028, -1.419], [0.0, 4.014, -1.419], [0.0, 8.028, -1.419], [-4.014, 4.014, -1.419], [-4.014, 10.034, 0.0], [0.0, 2.007, 0.0], [0.0, 6.021, 0.0], [-4.014, 2.007, 0.0], [-4.014, 6.021, 0.0], [-2.007, 6.021, 1.419], [-2.007, 10.034, 1.419], [-6.021, 6.021, 1.419], [2.007, 6.021, 1.419], [-2.007, 2.007, 1.419], [-2.007, 8.028, 2.838], [-6.021, 4.014, 2.838], [2.007, 4.014, 2.838], [2.007, 8.028, 2.838], [-2.007, 4.014, 2.838], [0.0, 4.014, 4.257], [0.0, 8.028, 4.257], [-4.014, 4.014, 4.257], [-4.014, 8.028, 4.257], [0.0, 0.0, 4.257], [-0.015, 6.007, 5.674], [-4.013, 2.006, 5.664], [-3.997, 6.033, 5.674], [-4.022, 10.036, 5.686], [0.011, 2.005, 5.687], [1.981, 6.025, 7.098], [-5.992, 6.016, 7.1], [-2.011, 2.007, 7.1], [-2.001, 10.036, 7.099], [-2.006, 6.021, 7.127], [-6.019, 8.028, 8.535], [1.929, 8.026, 8.514], [-5.941, 4.013, 8.517], [-2.108, 4.003, 8.544], [-1.911, 8.041, 8.544], [-8.028, 4.016, 9.787], [-3.95, 8.012, 9.877], [-0.065, 4.03, 9.87], [-4.039, 3.719, 10.176], [0.023, 8.325, 10.166], [-3.677, 10.071, 11.2], [-0.339, 1.974, 11.196], [-3.974, 5.982, 11.305], [-0.038, 6.059, 11.296], [-1.298, 10.204, 11.731], [-2.723, 1.839, 11.718], [-2.004, 5.998, 12.804], [-6.239, 6.289, 13.077], [2.22, 5.739, 13.066], [-3.469, 3.77, 13.612], [-0.553, 8.25, 13.597], [-2.677, 11.026, 14.213], [-1.34, 1.032, 14.207], [-0.346, 4.725, 14.677], [-3.647, 7.278, 14.693], [1.14, 7.058, 15.598], [-5.119, 4.959, 15.644], [-1.094, 8.408, 16.899], [0.835, 2.4, 16.866], [-4.834, 9.615, 16.866], [-2.885, 3.575, 16.921], [-6.201, 3.345, 17.837], [-0.152, 5.466, 17.873], [-3.857, 6.543, 17.892], [2.208, 8.625, 17.856], [-6.013, 8.036, 19.032], [-4.009, 1.963, 19.112], [-0.924, 7.583, 20.349], [-6.92, 5.553, 20.244], [2.896, 6.462, 20.359], [-3.041, 4.382, 20.297], [-1.821, 10.596, 21.364], [0.147, 4.51, 21.226], [-4.137, 7.485, 21.227], [-2.194, 1.387, 21.425], [0.909, 6.961, 22.547], [-4.956, 5.067, 22.357]]}, "structure_relaxed_in_r2scan": {"lattice_angstrom": [[4.014, 8.028, 0.0], [-8.028, 4.014, 0.0], [1.553, -4.198, 38.556]], "species": ["Pb", "Pb", "Pb", "Pb", "Pb", "Pb", "Pb", "Pb", "Pt", "Pt", "As", "As", "As", "As", "As", "Al", "Al", "Al", "Al", "Al", "As", "As", "As", "As", "As", "Al", "Al", "Al", "Al", "Al", "As", "As", "As", "As", "As", "Al", "Al", "Al", "Al", "Al", "As", "As", "As", "As", "As", "Al", "Al", "Al", "Al", "Al", "As", "As", "As", "As", "As", "Al", "Al", "Al", "Al", "Al", "As", "As", "As", "As", "As", "Al", "Al", "Al", "Al", "Al", "As", "As", "As", "As", "As", "Al", "Al", "Al", "Al", "Al", "As", "As", "As", "As", "As", "Al", "Al", "Al", "Al", "Al", "As", "As", "As", "As", "Pt", "Pt", "Pt", "Pb", "Pb", "Pb", "Pb", "Pb", "Pb", "Pb", "Pb", "Pt", "Pt", "Pb", "Pb", "Pb", "Pb", "Pb", "Pb", "Pb", "Pb", "Pt", "Pt", "Pb", "Pb", "Pb", "Pb", "Pb", "Pb", "Pb", "Pb", "Pt", "Pt"], "cartesian_positions_angstrom": [[-0.747, 6.301, -14.883], [-2.505, 1.684, -14.762], [-4.812, 7.581, -14.7], [-6.813, 4.573, -14.746], [-1.914, 9.424, -13.93], [2.593, 6.674, -13.793], [-3.764, 4.283, -13.237], [-0.193, 3.671, -13.039], [0.267, 7.963, -12.864], [-5.896, 6.1, -12.551], [-4.019, 1.994, -11.434], [0.036, 6.01, -11.352], [-0.007, 1.27, -11.402], [-4.022, 9.445, -11.267], [-4.011, 6.956, -11.183], [-1.962, 1.982, -10.037], [-1.954, 6.15, -9.946], [-1.975, 9.988, -9.94], [-6.101, 6.069, -9.955], [1.999, 5.933, -9.872], [-2.037, 4.035, -8.635], [2.025, 8.022, -8.551], [-5.993, 4.018, -8.58], [-1.969, 8.057, -8.427], [1.914, 3.976, -8.427], [-8.006, 4.02, -7.134], [-4.008, 4.002, -7.138], [-4.04, 8.014, -7.082], [0.053, 8.029, -7.067], [-0.09, 4.022, -7.079], [0.012, 10.048, -5.679], [-4.011, 5.998, -5.686], [-4.015, 10.044, -5.692], [-0.015, 1.999, -5.684], [-0.006, 6.022, -5.663], [2.007, 6.021, -4.257], [-2.007, 2.007, -4.257], [-2.007, 6.021, -4.257], [-2.007, 10.034, -4.257], [-6.021, 6.021, -4.257], [2.007, 8.028, -2.838], [-2.007, 4.014, -2.838], [-2.007, 8.028, -2.838], [-6.021, 4.014, -2.838], [2.007, 4.014, -2.838], [-4.014, 8.028, -1.419], [4.014, 8.028, -1.419], [0.0, 4.014, -1.419], [0.0, 8.028, -1.419], [-4.014, 4.014, -1.419], [-4.014, 10.034, 0.0], [0.0, 2.007, 0.0], [0.0, 6.021, 0.0], [-4.014, 2.007, 0.0], [-4.014, 6.021, 0.0], [-2.007, 6.021, 1.419], [-2.007, 10.034, 1.419], [-6.021, 6.021, 1.419], [2.007, 6.021, 1.419], [-2.007, 2.007, 1.419], [-2.007, 8.028, 2.838], [-6.021, 4.014, 2.838], [2.007, 4.014, 2.838], [2.007, 8.028, 2.838], [-2.007, 4.014, 2.838], [0.0, 4.014, 4.257], [0.0, 8.028, 4.257], [-4.014, 4.014, 4.257], [-4.014, 8.028, 4.257], [0.0, 0.0, 4.257], [-0.017, 6.007, 5.67], [-4.013, 2.007, 5.663], [-3.997, 6.035, 5.67], [-4.022, 10.035, 5.682], [0.01, 2.006, 5.682], [1.981, 6.021, 7.085], [-5.993, 6.019, 7.087], [-2.009, 2.005, 7.09], [-2.004, 10.036, 7.089], [-2.007, 6.021, 7.119], [-6.02, 8.028, 8.522], [1.924, 8.023, 8.496], [-5.936, 4.016, 8.495], [-2.115, 4.002, 8.53], [-1.899, 8.041, 8.531], [-8.026, 4.013, 9.75], [-3.948, 8.004, 9.856], [-0.066, 4.039, 9.854], [-4.043, 3.712, 10.15], [0.031, 8.331, 10.149], [-3.686, 10.071, 11.165], [-0.324, 1.973, 11.159], [-3.982, 5.964, 11.289], [-0.025, 6.076, 11.294], [-1.316, 10.212, 11.705], [-2.693, 1.827, 11.704], [-2.005, 6.01, 12.821], [-6.267, 6.309, 13.02], [2.258, 5.724, 13.024], [-3.498, 3.765, 13.621], [-0.515, 8.267, 13.611], [-2.666, 11.007, 14.294], [-1.346, 1.098, 14.302], [-0.333, 4.783, 14.706], [-3.67, 7.261, 14.702], [1.168, 7.086, 15.645], [-5.12, 4.944, 15.699], [-1.123, 8.468, 16.883], [0.83, 2.449, 16.845], [-4.824, 9.562, 16.855], [-2.85, 3.489, 16.909], [-6.216, 3.364, 17.906], [-0.124, 5.493, 17.912], [-3.884, 6.512, 17.911], [2.234, 8.591, 17.924], [-6.016, 8.02, 19.067], [-3.999, 1.946, 19.113], [-0.919, 7.543, 20.363], [-6.954, 5.532, 20.243], [2.894, 6.483, 20.335], [-3.019, 4.402, 20.31], [-1.823, 10.575, 21.351], [0.177, 4.462, 21.314], [-4.127, 7.534, 21.275], [-2.243, 1.413, 21.46], [0.926, 6.924, 22.537], [-4.949, 5.089, 22.329]]}}], "notes_on_the_results": {"notes": ["in cell 1 the two interfaces together are rich in the semiconductor's anions, as the search could choose among a face's endings and add atoms; a real contact with fewer to draw on could have another barrier", "the search could add or remove atoms at the chemical potentials given, as if from a reservoir, and the interface energy includes what that gained; had the two crystals been their only source, with pure elements left over, the same cells would give 1.15 J/m², or less if those elements reacted in turn"]}, "run_times": ["structure search with the learned potential PET-MAD, 2 runs (127 to 142 atoms): 601 to 602 s each on 16 vCPUs (AMD EPYC).", "r²SCAN relaxation in our DFT code (127 atoms): 99 s on 16 vCPUs (AMD EPYC).", "r²SCAN single point in our DFT code (127 atoms): 633 s on 16 vCPUs (AMD EPYC)."]}